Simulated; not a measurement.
{"formula": "Ba5Cd2Sb5F", "space_group": "Cmcm", "property": "orbital make-up of the electronic states", "method": {"name": "r²SCAN+rVV10, with Löwdin's projections of the states", "program": "our DFT code", "known_error": "In our tests on 61 crystals, our DFT code and VASP agreed within 0.05 eV on a centre and 1 point on a share nine times in ten, but another choice of orbitals often changes a share by 10 to 60% of itself, and typically moves a centre by 0.1 eV, or by 0.3 for an early metal's d and 0.7 for a metal's p."}, "notes": ["Our DFT code projects the states on free atoms' orbitals, made orthogonal by Löwdin's method, and our own script averages over energy, so counts and shares are approximate.", "A shell's centre is the mean energy of the middle 80% of its filled states, over all its element's atoms, and its marks are the means around their 10% and 90% points. Its count includes its share of the bonds, so a formally empty shell has one too.", "What a shell has below the lowest energy that is counted, as in the 2s bands of N, O and F, is left out, so its count can be short.", "In our tests against measurement (in arXiv:1505.05245 and arXiv:2007.11150), r²SCAN put the d states of Zn and Cd 1.6 to 3.2 eV too high.", "Densities of states are of both spins, and are converged to about 5%, except beside narrow peaks and in dips. Those at the Fermi level are averaged over about 0.1 eV, so beside a steep edge they take in its tail.", "The rest of the states lies in shells that aren't named, such as most elements' outer s, or in no orbital, as between the atoms. Most metals' empty p shells aren't projected on, so their neighbours' counts and shares take in part of that weight.", "The empty d shell of Ba is projected on for the shares, and not for the counts.", "The d shell of Ba is wide enough to take in part of the neighbours' states, so its weight at the Fermi level can be too high.", "These states are calculated without spin–orbit coupling, which would split Ba 5p and Sb 5p."], "caution": "The crystal's structure or ground state is in some doubt; see the notes after the results.", "values": {"filled_shells": {"Ba 5p": {"electrons_per_atom": 6.0, "centre_eV": -13.66, "lower_mark_eV": -14.1, "upper_mark_eV": -13.2}, "Cd 4d": {"electrons_per_atom": 10.0, "centre_eV": -8.98, "lower_mark_eV": -9.4, "upper_mark_eV": -8.4}, "Sb 5s": {"electrons_per_atom": 1.8, "centre_eV": -8.69, "lower_mark_eV": -10.2, "upper_mark_eV": -6.8}, "Sb 5p": {"electrons_per_atom": 4.5, "centre_eV": -1.73, "lower_mark_eV": -3.5, "upper_mark_eV": -0.8}, "F 2p": {"electrons_per_atom": 5.7, "centre_eV": -6.03, "lower_mark_eV": -6.2, "upper_mark_eV": -5.9}}, "states_at_the_fermi_level_per_eV_per_atom": 0.045, "mean_states_per_eV_per_atom_in_ranges_from_the_fermi_level": {"−1.5 to 0 eV": 0.57, "−0.3 to 0 eV": 0.067, "0 to 0.3 eV": 0.039, "0 to 1.5 eV": 0.15}, "shares_at_the_fermi_level_percent": {"Sb 5p": 59, "Ba 5d": 32, "Sb 5s": 3, "the rest": 5}, "states_at_the_fermi_level_per_eV_per_atom_of_its_element": {"Ba 5d": 0.037, "Cd 4d": 0.001, "Sb 5s": 0.004, "Sb 5p": 0.07, "F 2p": 0.0}}, "structure": {"cell": {"a": 4.941, "b": 23.175, "c": 15.384}, "sites": [["Ba", "4a", 0, 0, 0], ["Ba", "4c", 0, 0.0958, 0.25], ["Ba", "4c", 0, 0.8989, 0.25], ["Ba", "8f", 0, 0.2755, 0.6184], ["Cd", "8f", 0, 0.3666, 0.0897], ["Sb", "4c", 0, 0.2917, 0.25], ["Sb", "8f", 0, 0.149, 0.0088], ["Sb", "8f", 0, 0.4906, 0.1584], ["F", "4c", 0, 0.6499, 0.25]], "relaxed_in": "r²SCAN+rVV10", "starting_structure": "a measured one from the Crystallography Open Database"}, "ground_state": {"method": "r²SCAN+rVV10", "program": "our DFT code", "energy_above_hull_meV_per_atom": 0, "magnetic_order": "none"}, "notes_on_the_results": {"notes": ["Energies are from the Fermi level, and states are counted down to −12 eV, or −17 for Ba 5p, Cd 4d and Sb 5s. A shell may have gaps between its marks, so its centre is a mean and needn't be a level. Weight in a distant band can pull a mark far out, and the centre too.", "Within 1.5 eV of the Fermi level the density of states, per eV and atom and averaged over about 0.1 eV, is highest (1.08) at −1.15 eV. It stays above half of that from −2.23 to −0.68 eV, which reaches beyond those 1.5 eV. Within 1.5 eV of the Fermi level it is lowest (0.034) at +0.05 eV.", "The remaining notes are on the crystal's structure and ground state.", "The ground state's bands, in r²SCAN+rVV10, touch or overlap only slightly, and that functional can close a real gap."]}, "run_times": {"this_property": ["Our DFT code, r²SCAN+rVV10 single point with density of states, 2 runs (26 atoms, 192 k-points, 980-point k-mesh for the density of states): 6.6 to 7.5 min each on 16 vCPUs (AMD EPYC).", "Of these, the runs added for the analysis of the shells (methods run: r²SCAN+rVV10) used 1.8 vCPU-hours.", "Of these, the runs added for the analysis of the Fermi level (methods run: r²SCAN+rVV10) used 2.0 vCPU-hours.", "A calculation may also rest on runs that weren't added for it."]}}